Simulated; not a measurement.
{"formula": "YAgSnSe3", "space_group": "Cmcm", "property": "band gap under pressure", "method": {"name": "r²SCAN, from cells of slightly less and more volume with the shape and atoms relaxed, at 0 K", "program": "dft", "known_error": "In our tests of r²SCAN on nine mostly stiff crystals without moments, the gap's dE/d ln V was on average 1.0 eV from the measured one and its dE/dP 7 meV per GPa, though a soft crystal's error per GPa can be many times that."}, "notes": ["The slopes leave out spin–orbit coupling, which can change them.", "The remaining notes are on the crystal's structure and ground state.", "r²SCAN puts Cu's and Ag's filled d levels too high, so such a compound's gap is typically 0.6 to 1.1 eV too narrow, and can close."], "caution": "Some of these results are doubtful; see the notes after them.", "structure": {"cell": {"a": 4.114, "b": 13.544, "c": 10.736}, "sites": [["Ag", "4c", 0, 0.4705, 0.25], ["Y", "4a", 0, 0, 0], ["Sn", "4c", 0, 0.7569, 0.25], ["Se", "4c", 0, 0.0962, 0.25], ["Se", "8f", 0, 0.3569, 0.0562]], "relaxed_in": "r²SCAN", "starting_structure": "a calculated one from the Open Quantum Materials Database"}, "values": {"gap_slope_with_pressure_meV_per_GPa": -73.4, "gap_slope_with_log_volume_eV": 3.58, "least_direct_gap_slope_with_log_volume_eV": 0.67, "hydrostatic_bulk_modulus_GPa": 48.9}, "ground_state": {"method": "r²SCAN", "program": "dft", "energy_above_hull_meV_per_atom": 91, "band_gap_eV": 1.13, "band_gap_with_spin_orbit_eV": 1.09, "magnetic_order": "none"}, "notes_on_the_results": {"notes": ["With 2% less and more volume (steps of 0.02 in ln V), and the shape and atoms relaxed, the pressure changes by +1.03 and −0.92 GPa, which is a bulk modulus of 48.9 GPa. Each 1% of volume changes a by 0.23%, b by 0.31% and c by 0.46%.", "The r²SCAN gap changes by −72 meV when squeezed and by +72 meV when stretched, so dE/d ln V is 3.58 eV and dE/dP is −73.4 meV per GPa.", "The least direct gap changes by −13 meV when squeezed and by +13 meV when stretched, so its dE/d ln V is 0.67 eV and its dE/dP is −13.7 meV per GPa.", "A small strain leads to a lower energy, so the structure may be unstable, and these results are for it with its symmetry kept.", "A slope of under 1 eV in the volume is within the method's error, so even its sign is unsure."]}, "run_times": {"this_property": ["r²SCAN relaxation in a fixed cell, 6 runs (12 atoms, 144 k-points): from 8 s (2 steps) to 17 s (5 steps) on 16 vCPUs, summing to 79 s.", "r²SCAN single point with band energies, 3 runs (12 atoms, 48 k-points, bands at 31 k-points): 19 to 20 s each on 4 vCPUs (Intel Xeon), summing to 59 s.", "Together these used 25 vCPU-minutes."]}}